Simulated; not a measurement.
{"formula": "Y2Ir2O7", "space_group": "Fd-3m", "property": "core-level shift in X-ray photoemission", "of": {"line": "O 1s", "reference": "IrO₂, in space group 136"}, "method": {"name": "r²SCAN without spin–orbit coupling, with a core electron lifted to the Fermi level on one atom in a supercell of 88 atoms, and the valence electrons relaxed (ΔSCF). Our own script subtracts the reference crystal's result", "program": "VASP 6.6.1 (and our DFT code for the ground state's spin–orbit coupling)", "known_error": "Our only tests on magnets were ten lines of Fe, Co, Ni, NiO, Co₃Sn₂S₂, CuBi₂O₄ and VN (to which r²SCAN gives moments), of which divalent Cu's lay 1.5 eV below the measured one, and the others from 0.7 below to 0.4 above, while in ionic oxides without moments most lines were about 1 eV too high."}, "notes": ["The spins were started in the crystal's ferromagnetic order. The reference, IrO₂, is calculated with no moments allowed, so any shift includes what the moments themselves do.", "The sites of O are numbered as the structure lists them, and a value without a site is the mean over its atoms.", "A positive shift is a higher binding energy than the reference's. The initial-state part is from the level's depth in the ground state, and the screening part is positive where the hole is screened less well than in the reference. Satellites, vibrations and surfaces are left out.", "The level's depth is from the crystal's own cell, and the screening part from two runs of the supercell with the same settings, with the hole and without. There the hole's atom is a species of its own, and the others may have softer PAW files.", "The reference was calculated at its measured structure.", "The remaining notes are on the crystal's structure and ground state.", "Without a U, r²SCAN can turn an insulating oxide or halide with moments into a metal.", "The magnetic orders were compared without spin–orbit coupling, which is strong on Ir, and can change which is lowest.", "r²SCAN can give a metal moments that are too large, or that the real one lacks, and can choose the wrong order."], "caution": "Some of these results are doubtful; see the notes after them.", "values": {"binding_energy_from_the_fermi_level_eV": 529.32, "binding_energy_shift_eV": -0.68, "initial_state_part_eV": -1.18, "screening_part_eV": 0.5, "binding_energy_from_the_fermi_level_by_site_eV": {"O1": 529.5, "O2": 529.29}, "binding_energy_shift_by_site_eV": {"O1": -0.5, "O2": -0.71}, "initial_state_part_by_site_eV": {"O1": -1.86, "O2": -1.07}, "screening_part_by_site_eV": {"O1": 1.37, "O2": 0.36}, "counted_from": "the Fermi level", "reference_counted_from": "the Fermi level"}, "structure": {"origin_choice": 2, "cell": {"a": 10.164}, "sites": [["Y", "16c", 0, 0, 0], ["Ir", "16d", 0.5, 0.5, 0.5], ["O", "8a", 0.125, 0.125, 0.125], ["O", "48f", 0.4128, 0.125, 0.125]], "relaxed_in": "r²SCAN", "starting_structure": "a calculated one from the Materials Project"}, "ground_state": {"method": "r²SCAN", "program": "Our DFT code, and our DFT code for spin–orbit coupling, in r²SCAN's locally collinear form", "energy_above_hull_meV_per_atom": 0, "magnetic_order": "ferromagnetic"}, "notes_on_the_results": {"notes": ["A magnetic oxide or halide that has no gap here may be a false metal, whose orbitals can rearrange throughout the supercell once the hole lowers the symmetry, and so make the hole too cheap. A cell of 22 atoms gives the same cost within 0.1 eV, which shows no sign of such a rearrangement. It doesn't tell whether the real crystal has a gap.", "The remaining notes are on the crystal's structure and ground state.", "The Ir ions lie on a symmetry axis and, by a rough count from the net moment, may have their d level partly filled, and no run started from a Jahn–Teller distortion that alternates from ion to ion. So r²SCAN could have missed a gap that needs such a distortion, or an order of the orbitals or charges.", "Spin–orbit coupling takes the ground state's largest spin moment from 0.50 to 0.33 μB.", "The run with the coupling was started afresh, and also from larger moments. The starts ended within 0.1 meV per atom of each other, and the first is given.", "With spin–orbit coupling, Ir's spin density can point many ways within each atom, and r²SCAN has no unique form for that. The run with it takes the locally collinear form, which follows the spin's direction at each point. The gap and Ir's spin can depend strongly on that choice, and on the code. The projected form, which is our DFT code's default and takes only the spin along one axis, tends to give narrower gaps, and the multicollinear form wider ones. None is known to be the most accurate."]}, "run_times": {"this_property": ["VASP, r²SCAN ground state with its core levels, 2 runs: 61 s (6 atoms, 1,408 k-points) and 4.0 min (22 atoms, 7×7×7 k-mesh, spin-polarised) on 16 vCPUs.", "VASP, r²SCAN ΔSCF core-level binding energy from a ground state and a core-hole run, 5 runs: from 3.6 min (22 atoms, 5×5×5 k-mesh, spin-polarised) to 23 min (88 atoms, 3×3×3 k-mesh, spin-polarised) on 16 vCPUs, summing to 58 min.", "Together these used 17 vCPU-hours.", "Its runs, timed or not, include those on its reference."]}}